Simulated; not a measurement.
{"material": "amorphous Al₂Ca₂O₅ on GaN", "family": "amorphous insulators on GaN and silicon carbide", "design": {"channel": "GaN", "host": "Al", "guest": "Ca", "share": 0.5, "nitrogen": 0}, "what": "one periodic stack of amorphous Al₂Ca₂O₅ and GaN(0001), with two interfaces", "formula": "Al28Ca28Ga120H18N120O79", "method": "Quenched from the melt with the learned potential PET-MAD, and partly relaxed in r²SCAN with the channel's inner planes held. The barriers use this stack's line-up, HSE06 edges for the channel, and dielectric-dependent PBE0 edges for the vibrating glass. The channel is two mirrored halves, whose backs are capped with hydrogen and face each other across a gap.", "check_against_measurements": {"summary": "Barriers for holes were compared with 18 photoemission values from three groups, mostly of simple oxides on GaN. A change of insulator within one group's values was 0.63 eV off, against 1.03 eV for predicting no change, but among the metal oxides alone it was hardly better than predicting no change. Barriers for electrons failed the same check (1.6 eV off, no better than no change), and oxynitrides, the interface's own dipole and the other properties are unchecked.", "properties": {"barrier for holes": {"bar": "missed, with an error in a change of 0.63 eV, where 0.5 was allowed and predicting no change gives 1.03", "least_change_taken_as_resolved": "0.65 eV"}}, "failed": {"barrier for electrons": "an error in a change of 1.63 eV, against a bar of 0.50 and 1.60 for predicting no change"}}, "known_limit": "Against 12 measured cases on GaN and SiC, ten of this method's conduction edges were within about 0.8 eV, as often high as low. MgO's was about 3 eV too low, and that of an oxide of Al and Ti 1.5 eV too high. So a change in the barrier for electrons between insulators was no better than predicting none.", "caveats": ["By our own rule, a cell is partly crystallised if its cations' strongest Bragg peak is over half a perfect crystal's. Glassy ones have 0.15 to 0.4 of it, and some lie between.", "The hybrid's gaps of these glasses can miss those of real films by about 2 eV either way. Silica's is 9.9 eV against a measured 8.9 (Afanas'ev and Stesmans, 2000), and MgO's barriers on GaN are 2.3 eV for holes and 0.1 for electrons, against a measured 1.2 and 2.8 (Supardan and colleagues, 2019)."], "against_photoemission": "This very pair wasn't compared. In the check's Al₂O₃ on GaN, the insulator's conduction edge over the channel's valence edge is 0.13 eV above the median of 3 series of measurements (whose values span 0.8 eV), and the barrier for holes is within 0.1 eV of the median of 2 series of measurements (whose values span 0.8 eV). In the check's Al₀.₆₄Ti₀.₃₆O₁.₆₈ on GaN, the insulator's conduction edge over the channel's valence edge is 1.55 eV above one group's measured value, and the barrier for holes is 0.66 eV above one group's measured value. This design may miss by another amount.", "quench_ps": 13.8, "partly_crystallised": false, "strongest_bragg_peak_of_the_cations": 0.183, "barriers_ev": {"electrons": 1.553, "holes": 1.643}, "r2scan_gap_at_one_k_point_ev": 2.372, "largest_force_left_ev_angstrom": 0.065, "structure_from_learned_potential": {"lattice_angstrom": [[9.567, 5.524, 0.0], [-9.567, 5.524, 0.0], [0.0, 0.0, 49.982]], "sites_fractional": [["Ga", 0.9965, 0.505, 0.5605], ["Ga", 0.1634, 0.8356, 0.5604], ["Ga", 0.9994, 0.9999, 0.5628], ["Ga", 0.168, 0.3354, 0.5605], ["Ga", 0.3266, 0.6613, 0.5598], ["Ga", 0.3313, 0.1665, 0.562], ["Ga", 0.5018, 0.4988, 0.5614], ["Ga", 0.661, 0.8276, 0.562], ["Ga", 0.4963, 0.9962, 0.564], ["Ga", 0.6664, 0.3331, 0.564], ["Ga", 0.8318, 0.6664, 0.5606], ["Ga", 0.83, 0.1654, 0.5549], ["N", 0.1649, 0.6686, 0.5472], ["N", 0.3334, 0.0014, 0.5489], ["N", 0.1641, 0.1669, 0.5484], ["N", 0.334, 0.4987, 0.5481], ["N", 0.4958, 0.83, 0.5489], ["N", 0.4992, 0.3304, 0.549], ["N", 0.6646, 0.6662, 0.5474], ["N", 0.8304, 0.9973, 0.5494], ["N", 0.6622, 0.1633, 0.5488], ["N", 0.8284, 0.498, 0.548], ["N", 0.9976, 0.8359, 0.548], ["N", 0.9988, 0.3348, 0.5489], ["Ga", 0.1668, 0.6675, 0.5089], ["Ga", 0.3337, 0.0005, 0.5099], ["Ga", 0.1667, 0.1662, 0.5097], ["Ga", 0.3345, 0.5002, 0.5092], ["Ga", 0.4997, 0.8334, 0.5099], ["Ga", 0.5, 0.3329, 0.5101], ["Ga", 0.6663, 0.6663, 0.5092], ["Ga", 0.8332, 0.9975, 0.5092], ["Ga", 0.6636, 0.1663, 0.5093], ["Ga", 0.8319, 0.4995, 0.5095], ["Ga", 0.9996, 0.8335, 0.5094], ["Ga", 0.0015, 0.3352, 0.5088], ["N", 0.0, 0.5, 0.4966], ["N", 0.1667, 0.8333, 0.4966], ["N", 0.0, 0.0, 0.4966], ["N", 0.1667, 0.3333, 0.4966], ["N", 0.3333, 0.6667, 0.4966], ["N", 0.3333, 0.1667, 0.4966], ["N", 0.5, 0.5, 0.4966], ["N", 0.6667, 0.8333, 0.4966], ["N", 0.5, 0.0, 0.4966], ["N", 0.6667, 0.3333, 0.4966], ["N", 0.8333, 0.6667, 0.4966], ["N", 0.8333, 0.1667, 0.4966], ["Ga", 0.0, 0.5, 0.4574], ["Ga", 0.1667, 0.8333, 0.4574], ["Ga", 0.0, 0.0, 0.4574], ["Ga", 0.1667, 0.3333, 0.4574], ["Ga", 0.3333, 0.6667, 0.4574], ["Ga", 0.3333, 0.1667, 0.4574], ["Ga", 0.5, 0.5, 0.4574], ["Ga", 0.6667, 0.8333, 0.4574], ["Ga", 0.5, 0.0, 0.4574], ["Ga", 0.6667, 0.3333, 0.4574], ["Ga", 0.8333, 0.6667, 0.4574], ["Ga", 0.8333, 0.1667, 0.4574], ["N", 0.1667, 0.6667, 0.4446], ["N", 0.3333, 1.0, 0.4446], ["N", 0.1667, 0.1667, 0.4446], ["N", 0.3333, 0.5, 0.4446], ["N", 0.5, 0.8333, 0.4446], ["N", 0.5, 0.3333, 0.4446], ["N", 0.6667, 0.6667, 0.4446], ["N", 0.8333, 1.0, 0.4446], ["N", 0.6667, 0.1667, 0.4446], ["N", 0.8333, 0.5, 0.4446], ["N", 0.0, 0.8333, 0.4446], ["N", 1.0, 0.3333, 0.4446], ["Ga", 0.1667, 0.6667, 0.4055], ["Ga", 0.3333, 1.0, 0.4055], ["Ga", 0.1667, 0.1667, 0.4055], ["Ga", 0.3333, 0.5, 0.4055], ["Ga", 0.5, 0.8333, 0.4055], ["Ga", 0.5, 0.3333, 0.4055], ["Ga", 0.6667, 0.6667, 0.4055], ["Ga", 0.8333, 1.0, 0.4055], ["Ga", 0.6667, 0.1667, 0.4055], ["Ga", 0.8333, 0.5, 0.4055], ["Ga", 0.0, 0.8333, 0.4055], ["Ga", 1.0, 0.3333, 0.4055], ["N", 0.0, 0.5, 0.3927], ["N", 0.1667, 0.8333, 0.3927], ["N", 0.0, 0.0, 0.3927], ["N", 0.1667, 0.3333, 0.3927], ["N", 0.3333, 0.6667, 0.3927], ["N", 0.3333, 0.1667, 0.3927], ["N", 0.5, 0.5, 0.3927], ["N", 0.6667, 0.8333, 0.3927], ["N", 0.5, 0.0, 0.3927], ["N", 0.6667, 0.3333, 0.3927], ["N", 0.8333, 0.6667, 0.3927], ["N", 0.8333, 0.1667, 0.3927], ["Ga", 0.0, 0.5, 0.3535], ["Ga", 0.1667, 0.8333, 0.3535], ["Ga", 0.0, 0.0, 0.3535], ["Ga", 0.1667, 0.3333, 0.3535], ["Ga", 0.3333, 0.6667, 0.3535], ["Ga", 0.3333, 0.1667, 0.3535], ["Ga", 0.5, 0.5, 0.3535], ["Ga", 0.6667, 0.8333, 0.3535], ["Ga", 0.5, 0.0, 0.3535], ["Ga", 0.6667, 0.3333, 0.3535], ["Ga", 0.8333, 0.6667, 0.3535], ["Ga", 0.8333, 0.1667, 0.3535], ["N", 0.1667, 0.6667, 0.3407], ["N", 0.3333, 1.0, 0.3407], ["N", 0.1667, 0.1667, 0.3407], ["N", 0.3333, 0.5, 0.3407], ["N", 0.5, 0.8333, 0.3407], ["N", 0.5, 0.3333, 0.3407], ["N", 0.6667, 0.6667, 0.3407], ["N", 0.8333, 1.0, 0.3407], ["N", 0.6667, 0.1667, 0.3407], ["N", 0.8333, 0.5, 0.3407], ["N", 0.0, 0.8333, 0.3407], ["N", 1.0, 0.3333, 0.3407], ["H", 0.3333, 1.0, 0.3203], ["H", 0.1667, 0.1667, 0.3203], ["H", 0.3333, 0.5, 0.3203], ["H", 0.5, 0.8333, 0.3203], ["H", 0.6667, 0.6667, 0.3203], ["H", 0.6667, 0.1667, 0.3203], ["H", 0.8333, 0.5, 0.3203], ["H", 0.0, 0.8333, 0.3203], ["H", 1.0, 0.3333, 0.3203], ["Ga", 0.0008, 0.4994, 0.0012], ["Ga", 0.1713, 0.8316, 0.9999], ["Ga", 0.0176, 0.0046, 0.997], ["Ga", 0.1713, 0.3343, 0.0009], ["Ga", 0.3364, 0.6658, 0.9984], ["Ga", 0.3435, 0.1701, 0.0016], ["Ga", 0.5011, 0.4972, 0.9992], ["Ga", 0.6754, 0.8328, 0.9985], ["Ga", 0.5044, 0.9975, 0.9994], ["Ga", 0.675, 0.3351, 0.0022], ["Ga", 0.8463, 0.6704, 0.0013], ["Ga", 0.8414, 0.1686, 0.9993], ["N", 0.1704, 0.6654, 0.0126], ["N", 0.3407, 0.0016, 0.0131], ["N", 0.1753, 0.1696, 0.0125], ["N", 0.3389, 0.5024, 0.0128], ["N", 0.5052, 0.8293, 0.012], ["N", 0.507, 0.3357, 0.0135], ["N", 0.6719, 0.6648, 0.0112], ["N", 0.8451, 0.0001, 0.0111], ["N", 0.6714, 0.1655, 0.0127], ["N", 0.8383, 0.5006, 0.0145], ["N", 0.0102, 0.8405, 0.0134], ["N", 0.0031, 0.3334, 0.0134], ["Ga", 0.1675, 0.6667, 0.0517], ["Ga", 0.3345, 0.0, 0.0519], ["Ga", 0.1669, 0.1663, 0.0518], ["Ga", 0.3343, 0.5009, 0.0517], ["Ga", 0.5005, 0.8323, 0.0513], ["Ga", 0.5007, 0.334, 0.0523], ["Ga", 0.6671, 0.6665, 0.0512], ["Ga", 0.8355, 0.9999, 0.0508], ["Ga", 0.6671, 0.1659, 0.0518], ["Ga", 0.8342, 0.5002, 0.0528], ["Ga", 0.002, 0.8355, 0.0519], ["Ga", 0.9999, 0.333, 0.0521], ["N", 0.0, 0.5, 0.0648], ["N", 0.1667, 0.8333, 0.0648], ["N", 0.0, 0.0, 0.0648], ["N", 0.1667, 0.3333, 0.0648], ["N", 0.3333, 0.6667, 0.0648], ["N", 0.3333, 0.1667, 0.0648], ["N", 0.5, 0.5, 0.0648], ["N", 0.6667, 0.8333, 0.0648], ["N", 0.5, 0.0, 0.0648], ["N", 0.6667, 0.3333, 0.0648], ["N", 0.8333, 0.6667, 0.0648], ["N", 0.8333, 0.1667, 0.0648], ["Ga", 0.0, 0.5, 0.1039], ["Ga", 0.1667, 0.8333, 0.1039], ["Ga", 0.0, 0.0, 0.1039], ["Ga", 0.1667, 0.3333, 0.1039], ["Ga", 0.3333, 0.6667, 0.1039], ["Ga", 0.3333, 0.1667, 0.1039], ["Ga", 0.5, 0.5, 0.1039], ["Ga", 0.6667, 0.8333, 0.1039], ["Ga", 0.5, 0.0, 0.1039], ["Ga", 0.6667, 0.3333, 0.1039], ["Ga", 0.8333, 0.6667, 0.1039], ["Ga", 0.8333, 0.1667, 0.1039], ["N", 0.1667, 0.6667, 0.1167], ["N", 0.3333, 1.0, 0.1167], ["N", 0.1667, 0.1667, 0.1167], ["N", 0.3333, 0.5, 0.1167], ["N", 0.5, 0.8333, 0.1167], ["N", 0.5, 0.3333, 0.1167], ["N", 0.6667, 0.6667, 0.1167], ["N", 0.8333, 1.0, 0.1167], ["N", 0.6667, 0.1667, 0.1167], ["N", 0.8333, 0.5, 0.1167], ["N", 0.0, 0.8333, 0.1167], ["N", 1.0, 0.3333, 0.1167], ["Ga", 0.1667, 0.6667, 0.1559], ["Ga", 0.3333, 1.0, 0.1559], ["Ga", 0.1667, 0.1667, 0.1559], ["Ga", 0.3333, 0.5, 0.1559], ["Ga", 0.5, 0.8333, 0.1559], ["Ga", 0.5, 0.3333, 0.1559], ["Ga", 0.6667, 0.6667, 0.1559], ["Ga", 0.8333, 1.0, 0.1559], ["Ga", 0.6667, 0.1667, 0.1559], ["Ga", 0.8333, 0.5, 0.1559], ["Ga", 0.0, 0.8333, 0.1559], ["Ga", 1.0, 0.3333, 0.1559], ["N", 0.0, 0.5, 0.1687], ["N", 0.1667, 0.8333, 0.1687], ["N", 0.0, 0.0, 0.1687], ["N", 0.1667, 0.3333, 0.1687], ["N", 0.3333, 0.6667, 0.1687], ["N", 0.3333, 0.1667, 0.1687], ["N", 0.5, 0.5, 0.1687], ["N", 0.6667, 0.8333, 0.1687], ["N", 0.5, 0.0, 0.1687], ["N", 0.6667, 0.3333, 0.1687], ["N", 0.8333, 0.6667, 0.1687], ["N", 0.8333, 0.1667, 0.1687], ["Ga", 0.0, 0.5, 0.2078], ["Ga", 0.1667, 0.8333, 0.2078], ["Ga", 0.0, 0.0, 0.2078], ["Ga", 0.1667, 0.3333, 0.2078], ["Ga", 0.3333, 0.6667, 0.2078], ["Ga", 0.3333, 0.1667, 0.2078], ["Ga", 0.5, 0.5, 0.2078], ["Ga", 0.6667, 0.8333, 0.2078], ["Ga", 0.5, 0.0, 0.2078], ["Ga", 0.6667, 0.3333, 0.2078], ["Ga", 0.8333, 0.6667, 0.2078], ["Ga", 0.8333, 0.1667, 0.2078], ["N", 0.1667, 0.6667, 0.2207], ["N", 0.3333, 1.0, 0.2207], ["N", 0.1667, 0.1667, 0.2207], ["N", 0.3333, 0.5, 0.2207], ["N", 0.5, 0.8333, 0.2207], ["N", 0.5, 0.3333, 0.2207], ["N", 0.6667, 0.6667, 0.2207], ["N", 0.8333, 1.0, 0.2207], ["N", 0.6667, 0.1667, 0.2207], ["N", 0.8333, 0.5, 0.2207], ["N", 0.0, 0.8333, 0.2207], ["N", 1.0, 0.3333, 0.2207], ["H", 0.3333, 1.0, 0.2411], ["H", 0.1667, 0.1667, 0.2411], ["H", 0.3333, 0.5, 0.2411], ["H", 0.5, 0.8333, 0.2411], ["H", 0.6667, 0.6667, 0.2411], ["H", 0.6667, 0.1667, 0.2411], ["H", 0.8333, 0.5, 0.2411], ["H", 0.0, 0.8333, 0.2411], ["H", 1.0, 0.3333, 0.2411], ["O", 0.6821, 0.0288, 0.9176], ["O", 0.0178, 0.0247, 0.5993], ["O", 0.8262, 0.1524, 0.9629], ["O", 0.5226, 0.9775, 0.9634], ["Ca", 0.5245, 0.8654, 0.7742], ["Al", 0.6996, 0.4706, 0.9059], ["Al", 0.7969, 0.7328, 0.8783], ["Al", 0.6685, 0.6627, 0.61], ["O", 0.2732, 0.6575, 0.7788], ["O", 0.6773, 0.4085, 0.6571], ["O", 0.9484, 0.9092, 0.7424], ["Al", 0.2393, 0.524, 0.8933], ["Ca", 0.51, 0.3309, 0.624], ["O", 0.8075, 0.6453, 0.6951], ["O", 0.0875, 0.7896, 0.7875], ["Ca", 0.0747, 0.4828, 0.8299], ["Ca", 0.901, 0.5862, 0.7771], ["Al", 0.9916, 0.2404, 0.8679], ["O", 0.2944, 0.9938, 0.9191], ["O", 0.7214, 0.8086, 0.8998], ["O", 0.9892, 0.4844, 0.9632], ["O", 0.8931, 0.4959, 0.8189], ["O", 0.8233, 0.8167, 0.8476], ["Ca", 0.8567, 0.4098, 0.6283], ["O", 0.4781, 0.461, 0.9624], ["Ca", 0.4674, 0.7896, 0.6207], ["O", 0.2286, 0.7179, 0.8315], ["O", 0.5193, 0.1542, 0.8734], ["O", 0.2931, 0.7028, 0.89], ["Ca", 0.5564, 0.6412, 0.9318], ["Al", 0.6734, 0.1573, 0.8608], ["O", 0.7325, 0.593, 0.9313], ["O", 0.0766, 0.0836, 0.789], ["O", 0.6526, 0.1879, 0.8269], ["O", 0.0205, 0.1561, 0.8399], ["O", 0.456, 0.2448, 0.7714], ["Ca", 0.5262, 0.6491, 0.6756], ["O", 0.976, 0.597, 0.7303], ["O", 0.5253, 0.5079, 0.5978], ["Ca", 0.2532, 0.3019, 0.9281], ["O", 0.6734, 0.3194, 0.5995], ["O", 0.6705, 0.363, 0.7248], ["Al", 0.1448, 0.2158, 0.8132], ["O", 0.5821, 0.8089, 0.8135], ["O", 0.5252, 0.0778, 0.7494], ["O", 0.849, 0.8111, 0.7881], ["O", 0.3856, 0.1539, 0.6576], ["Ca", 0.1703, 0.5738, 0.7346], ["O", 0.3681, 0.1797, 0.9627], ["O", 0.2032, 0.1727, 0.6996], ["O", 0.3055, 0.6397, 0.9609], ["O", 0.1576, 0.3431, 0.9649], ["Ca", 0.1298, 0.7506, 0.8722], ["O", 0.3802, 0.5517, 0.6421], ["Ca", 0.8939, 0.8237, 0.9363], ["O", 0.3173, 0.2477, 0.821], ["Al", 0.0432, 0.9187, 0.7747], ["O", 0.4843, 0.9725, 0.5996], ["O", 0.9108, 0.6785, 0.9675], ["O", 0.4638, 0.4645, 0.6973], ["O", 0.7482, 0.3419, 0.7775], ["O", 0.312, 0.1667, 0.5991], ["Al", 0.3727, 0.0528, 0.7656], ["O", 0.2655, 0.7686, 0.6376], ["Ca", 0.1585, 0.1761, 0.742], ["O", 0.2815, 0.6256, 0.5967], ["Ca", 0.0258, 0.8476, 0.7062], ["Al", 0.7283, 0.3547, 0.8123], ["Al", 0.2326, 0.4786, 0.6211], ["O", 0.8359, 0.4455, 0.917], ["Al", 0.3515, 0.0886, 0.8893], ["O", 0.6045, 0.4149, 0.8166], ["O", 0.1504, 0.8239, 0.5972], ["O", 0.9449, 0.6281, 0.648], ["Al", 0.5245, 0.3374, 0.9509], ["Ca", 0.1349, 0.6327, 0.6691], ["O", 0.1614, 0.3777, 0.8039], ["Ca", 0.0654, 0.0101, 0.8701], ["Ca", 0.2417, 0.3908, 0.6789], ["O", 0.2449, 0.4228, 0.7491], ["O", 0.9379, 0.1042, 0.8921], ["O", 0.7061, 0.679, 0.6449], ["Ca", 0.4984, 0.5354, 0.7394], ["O", 0.2692, 0.1924, 0.8892], ["O", 0.2511, 0.9723, 0.8623], ["O", 0.8226, 0.6823, 0.5964], ["Al", 0.2833, 0.4951, 0.7813], ["Al", 0.155, 0.6764, 0.6101], ["O", 0.2173, 0.8597, 0.9646], ["O", 0.6857, 0.5478, 0.8761], ["Ca", 0.3541, 0.8334, 0.9343], ["Al", 0.164, 0.1779, 0.611], ["Al", 0.6812, 0.999, 0.9517], ["O", 0.1764, 0.2099, 0.6451], ["O", 0.8488, 0.2686, 0.8701], ["Al", 0.2299, 0.775, 0.7987], ["O", 0.6489, 0.8029, 0.5985], ["Al", 0.7807, 0.7848, 0.7548], ["Al", 0.1456, 0.4857, 0.953], ["O", 0.1046, 0.929, 0.6649], ["O", 0.3707, 0.9494, 0.7935], ["Ca", 0.4072, 0.0959, 0.8303], ["O", 0.6854, 0.3705, 0.9652], ["Ca", 0.8118, 0.9675, 0.8214], ["O", 0.0941, 0.4558, 0.6418], ["O", 0.6224, 0.7756, 0.7478], ["Al", 0.7995, 0.5432, 0.7227], ["O", 0.1795, 0.3353, 0.5979], ["O", 0.1216, 0.4348, 0.9195], ["O", 0.6648, 0.9897, 0.8627], ["Al", 0.214, 0.1097, 0.6678], ["Al", 0.2333, 0.0107, 0.9507], ["Ca", 0.9798, 0.8297, 0.6261], ["O", 0.3843, 0.5042, 0.9006], ["Al", 0.8436, 0.52, 0.9497], ["Al", 0.6201, 0.2615, 0.7538], ["O", 0.9658, 0.7969, 0.8922], ["Al", 0.4521, 0.3529, 0.7979], ["Ca", 0.5185, 0.2997, 0.6895], ["O", 0.4467, 0.5023, 0.7876], ["Ca", 0.8757, 0.2699, 0.9221], ["Ca", 0.3294, 0.9902, 0.6249], ["Ca", 0.4447, 0.387, 0.8719], ["O", 0.5274, 0.3376, 0.9157], ["Ca", 0.4542, 0.7958, 0.8498], ["Al", 0.7826, 0.5879, 0.6616], ["O", 0.1406, 0.4105, 0.8667], ["O", 0.2716, 0.5981, 0.6973], ["O", 0.6881, 0.8438, 0.9606], ["O", 0.7406, 0.6084, 0.7495], ["O", 0.007, 0.5314, 0.5962], ["O", 0.0761, 0.0111, 0.9599], ["Al", 0.7512, 0.9766, 0.8919], ["O", 0.2088, 0.0017, 0.7531], ["Ca", 0.6731, 0.6578, 0.8149]]}, "structure_after_r2scan": {"lattice_angstrom": [[9.567, 5.524, 0.0], [-9.567, 5.524, 0.0], [0.0, 0.0, 49.982]], "sites_fractional": [["Ga", 0.9976, 0.5065, 0.56], ["Ga", 0.1632, 0.8325, 0.5619], ["Ga", 0.0001, 0.0002, 0.5627], ["Ga", 0.1693, 0.3369, 0.5608], ["Ga", 0.3289, 0.6636, 0.5598], ["Ga", 0.3302, 0.1667, 0.5621], ["Ga", 0.5023, 0.4996, 0.5613], ["Ga", 0.6623, 0.8291, 0.5616], ["Ga", 0.4979, 0.9986, 0.5637], ["Ga", 0.6672, 0.334, 0.5636], ["Ga", 0.8332, 0.6666, 0.5604], ["Ga", 0.8312, 0.1663, 0.5548], ["N", 0.167, 0.6696, 0.5472], ["N", 0.332, 0.0007, 0.5496], ["N", 0.1642, 0.1681, 0.5485], ["N", 0.3349, 0.5, 0.5482], ["N", 0.4975, 0.8322, 0.5489], ["N", 0.4987, 0.3307, 0.5492], ["N", 0.6656, 0.6668, 0.5475], ["N", 0.8316, 0.9981, 0.5493], ["N", 0.6636, 0.165, 0.5487], ["N", 0.8286, 0.4984, 0.5477], ["N", 0.9999, 0.8363, 0.5484], ["N", 0.0003, 0.3356, 0.5491], ["Ga", 0.1672, 0.6681, 0.509], ["Ga", 0.333, 0.0, 0.5103], ["Ga", 0.1668, 0.1665, 0.5097], ["Ga", 0.3345, 0.5004, 0.5093], ["Ga", 0.4998, 0.8337, 0.5099], ["Ga", 0.4999, 0.3329, 0.5101], ["Ga", 0.6664, 0.6663, 0.5092], ["Ga", 0.8333, 0.9975, 0.5092], ["Ga", 0.6637, 0.1666, 0.5093], ["Ga", 0.8318, 0.4996, 0.5093], ["Ga", 0.0003, 0.8336, 0.5097], ["Ga", 0.0019, 0.3355, 0.5089], ["N", 0.0, 0.5, 0.4966], ["N", 0.1667, 0.8333, 0.4966], ["N", 0.0, 0.0, 0.4966], ["N", 0.1667, 0.3333, 0.4966], ["N", 0.3333, 0.6667, 0.4966], ["N", 0.3333, 0.1667, 0.4966], ["N", 0.5, 0.5, 0.4966], ["N", 0.6667, 0.8333, 0.4966], ["N", 0.5, 0.0, 0.4966], ["N", 0.6667, 0.3333, 0.4966], ["N", 0.8333, 0.6667, 0.4966], ["N", 0.8333, 0.1667, 0.4966], ["Ga", 0.0, 0.5, 0.4574], ["Ga", 0.1667, 0.8333, 0.4574], ["Ga", 0.0, 0.0, 0.4574], ["Ga", 0.1667, 0.3333, 0.4574], ["Ga", 0.3333, 0.6667, 0.4574], ["Ga", 0.3333, 0.1667, 0.4574], ["Ga", 0.5, 0.5, 0.4574], ["Ga", 0.6667, 0.8333, 0.4574], ["Ga", 0.5, 0.0, 0.4574], ["Ga", 0.6667, 0.3333, 0.4574], ["Ga", 0.8333, 0.6667, 0.4574], ["Ga", 0.8333, 0.1667, 0.4574], ["N", 0.1667, 0.6667, 0.4446], ["N", 0.3333, 1.0, 0.4446], ["N", 0.1667, 0.1667, 0.4446], ["N", 0.3333, 0.5, 0.4446], ["N", 0.5, 0.8333, 0.4446], ["N", 0.5, 0.3333, 0.4446], ["N", 0.6667, 0.6667, 0.4446], ["N", 0.8333, 1.0, 0.4446], ["N", 0.6667, 0.1667, 0.4446], ["N", 0.8333, 0.5, 0.4446], ["N", 0.0, 0.8333, 0.4446], ["N", 1.0, 0.3333, 0.4446], ["Ga", 0.1667, 0.6667, 0.4055], ["Ga", 0.3333, 1.0, 0.4055], ["Ga", 0.1667, 0.1667, 0.4055], ["Ga", 0.3333, 0.5, 0.4055], ["Ga", 0.5, 0.8333, 0.4055], ["Ga", 0.5, 0.3333, 0.4055], ["Ga", 0.6667, 0.6667, 0.4055], ["Ga", 0.8333, 1.0, 0.4055], ["Ga", 0.6667, 0.1667, 0.4055], ["Ga", 0.8333, 0.5, 0.4055], ["Ga", 0.0, 0.8333, 0.4055], ["Ga", 1.0, 0.3333, 0.4055], ["N", 0.0, 0.5, 0.3927], ["N", 0.1667, 0.8333, 0.3927], ["N", 0.0, 0.0, 0.3927], ["N", 0.1667, 0.3333, 0.3927], ["N", 0.3333, 0.6667, 0.3927], ["N", 0.3333, 0.1667, 0.3927], ["N", 0.5, 0.5, 0.3927], ["N", 0.6667, 0.8333, 0.3927], ["N", 0.5, 0.0, 0.3927], ["N", 0.6667, 0.3333, 0.3927], ["N", 0.8333, 0.6667, 0.3927], ["N", 0.8333, 0.1667, 0.3927], ["Ga", 0.0, 0.5, 0.3535], ["Ga", 0.1667, 0.8333, 0.3535], ["Ga", 0.0, 0.0, 0.3535], ["Ga", 0.1667, 0.3333, 0.3535], ["Ga", 0.3333, 0.6667, 0.3535], ["Ga", 0.3333, 0.1667, 0.3535], ["Ga", 0.5, 0.5, 0.3535], ["Ga", 0.6667, 0.8333, 0.3535], ["Ga", 0.5, 0.0, 0.3535], ["Ga", 0.6667, 0.3333, 0.3535], ["Ga", 0.8333, 0.6667, 0.3535], ["Ga", 0.8333, 0.1667, 0.3535], ["N", 0.1667, 0.6667, 0.3407], ["N", 0.3333, 1.0, 0.3407], ["N", 0.1667, 0.1667, 0.3407], ["N", 0.3333, 0.5, 0.3407], ["N", 0.5, 0.8333, 0.3407], ["N", 0.5, 0.3333, 0.3407], ["N", 0.6667, 0.6667, 0.3407], ["N", 0.8333, 1.0, 0.3407], ["N", 0.6667, 0.1667, 0.3407], ["N", 0.8333, 0.5, 0.3407], ["N", 0.0, 0.8333, 0.3407], ["N", 1.0, 0.3333, 0.3407], ["H", 0.3333, 1.0, 0.3203], ["H", 0.1667, 0.1667, 0.3203], ["H", 0.3333, 0.5, 0.3203], ["H", 0.5, 0.8333, 0.3203], ["H", 0.6667, 0.6667, 0.3203], ["H", 0.6667, 0.1667, 0.3203], ["H", 0.8333, 0.5, 0.3203], ["H", 0.0, 0.8333, 0.3203], ["H", 1.0, 0.3333, 0.3203], ["Ga", 0.9947, 0.4983, 0.0015], ["Ga", 0.167, 0.8307, 0.0004], ["Ga", 0.0113, 0.0031, 0.9973], ["Ga", 0.1666, 0.3341, 0.0011], ["Ga", 0.3312, 0.6646, 0.9985], ["Ga", 0.3376, 0.1682, 0.0017], ["Ga", 0.4959, 0.4963, 0.9996], ["Ga", 0.6694, 0.8323, 0.9988], ["Ga", 0.4989, 0.997, 0.0002], ["Ga", 0.6695, 0.3342, 0.0022], ["Ga", 0.8417, 0.6708, 0.0014], ["Ga", 0.8366, 0.168, 0.9992], ["N", 0.1658, 0.6641, 0.0127], ["N", 0.3358, 0.0008, 0.0134], ["N", 0.1704, 0.1687, 0.0125], ["N", 0.3343, 0.5019, 0.013], ["N", 0.5001, 0.8284, 0.0123], ["N", 0.5018, 0.334, 0.0136], ["N", 0.6674, 0.6647, 0.0113], ["N", 0.8401, 0.9995, 0.0111], ["N", 0.6676, 0.1656, 0.0128], ["N", 0.8331, 0.5004, 0.0145], ["N", 0.006, 0.8396, 0.0136], ["N", 0.9981, 0.3327, 0.0135], ["Ga", 0.1671, 0.6665, 0.0518], ["Ga", 0.334, 0.0001, 0.0521], ["Ga", 0.1663, 0.1662, 0.0518], ["Ga", 0.3336, 0.5009, 0.0518], ["Ga", 0.4997, 0.832, 0.0514], ["Ga", 0.5001, 0.3337, 0.0524], ["Ga", 0.6665, 0.6665, 0.0512], ["Ga", 0.835, 0.9999, 0.0509], ["Ga", 0.6669, 0.1661, 0.0518], ["Ga", 0.8336, 0.5002, 0.0528], ["Ga", 0.0014, 0.8353, 0.052], ["Ga", 0.9992, 0.3329, 0.0521], ["N", 0.0, 0.5, 0.0648], ["N", 0.1667, 0.8333, 0.0648], ["N", 0.0, 0.0, 0.0648], ["N", 0.1667, 0.3333, 0.0648], ["N", 0.3333, 0.6667, 0.0648], ["N", 0.3333, 0.1667, 0.0648], ["N", 0.5, 0.5, 0.0648], ["N", 0.6667, 0.8333, 0.0648], ["N", 0.5, 0.0, 0.0648], ["N", 0.6667, 0.3333, 0.0648], ["N", 0.8333, 0.6667, 0.0648], ["N", 0.8333, 0.1667, 0.0648], ["Ga", 0.0, 0.5, 0.1039], ["Ga", 0.1667, 0.8333, 0.1039], ["Ga", 0.0, 0.0, 0.1039], ["Ga", 0.1667, 0.3333, 0.1039], ["Ga", 0.3333, 0.6667, 0.1039], ["Ga", 0.3333, 0.1667, 0.1039], ["Ga", 0.5, 0.5, 0.1039], ["Ga", 0.6667, 0.8333, 0.1039], ["Ga", 0.5, 0.0, 0.1039], ["Ga", 0.6667, 0.3333, 0.1039], ["Ga", 0.8333, 0.6667, 0.1039], ["Ga", 0.8333, 0.1667, 0.1039], ["N", 0.1667, 0.6667, 0.1167], ["N", 0.3333, 1.0, 0.1167], ["N", 0.1667, 0.1667, 0.1167], ["N", 0.3333, 0.5, 0.1167], ["N", 0.5, 0.8333, 0.1167], ["N", 0.5, 0.3333, 0.1167], ["N", 0.6667, 0.6667, 0.1167], ["N", 0.8333, 1.0, 0.1167], ["N", 0.6667, 0.1667, 0.1167], ["N", 0.8333, 0.5, 0.1167], ["N", 0.0, 0.8333, 0.1167], ["N", 1.0, 0.3333, 0.1167], ["Ga", 0.1667, 0.6667, 0.1559], ["Ga", 0.3333, 1.0, 0.1559], ["Ga", 0.1667, 0.1667, 0.1559], ["Ga", 0.3333, 0.5, 0.1559], ["Ga", 0.5, 0.8333, 0.1559], ["Ga", 0.5, 0.3333, 0.1559], ["Ga", 0.6667, 0.6667, 0.1559], ["Ga", 0.8333, 1.0, 0.1559], ["Ga", 0.6667, 0.1667, 0.1559], ["Ga", 0.8333, 0.5, 0.1559], ["Ga", 0.0, 0.8333, 0.1559], ["Ga", 1.0, 0.3333, 0.1559], ["N", 0.0, 0.5, 0.1687], ["N", 0.1667, 0.8333, 0.1687], ["N", 0.0, 0.0, 0.1687], ["N", 0.1667, 0.3333, 0.1687], ["N", 0.3333, 0.6667, 0.1687], ["N", 0.3333, 0.1667, 0.1687], ["N", 0.5, 0.5, 0.1687], ["N", 0.6667, 0.8333, 0.1687], ["N", 0.5, 0.0, 0.1687], ["N", 0.6667, 0.3333, 0.1687], ["N", 0.8333, 0.6667, 0.1687], ["N", 0.8333, 0.1667, 0.1687], ["Ga", 0.0, 0.5, 0.2078], ["Ga", 0.1667, 0.8333, 0.2078], ["Ga", 0.0, 0.0, 0.2078], ["Ga", 0.1667, 0.3333, 0.2078], ["Ga", 0.3333, 0.6667, 0.2078], ["Ga", 0.3333, 0.1667, 0.2078], ["Ga", 0.5, 0.5, 0.2078], ["Ga", 0.6667, 0.8333, 0.2078], ["Ga", 0.5, 0.0, 0.2078], ["Ga", 0.6667, 0.3333, 0.2078], ["Ga", 0.8333, 0.6667, 0.2078], ["Ga", 0.8333, 0.1667, 0.2078], ["N", 0.1667, 0.6667, 0.2207], ["N", 0.3333, 1.0, 0.2207], ["N", 0.1667, 0.1667, 0.2207], ["N", 0.3333, 0.5, 0.2207], ["N", 0.5, 0.8333, 0.2207], ["N", 0.5, 0.3333, 0.2207], ["N", 0.6667, 0.6667, 0.2207], ["N", 0.8333, 1.0, 0.2207], ["N", 0.6667, 0.1667, 0.2207], ["N", 0.8333, 0.5, 0.2207], ["N", 0.0, 0.8333, 0.2207], ["N", 1.0, 0.3333, 0.2207], ["H", 0.3333, 1.0, 0.2411], ["H", 0.1667, 0.1667, 0.2411], ["H", 0.3333, 0.5, 0.2411], ["H", 0.5, 0.8333, 0.2411], ["H", 0.6667, 0.6667, 0.2411], ["H", 0.6667, 0.1667, 0.2411], ["H", 0.8333, 0.5, 0.2411], ["H", 0.0, 0.8333, 0.2411], ["H", 1.0, 0.3333, 0.2411], ["O", 0.6565, 0.0264, 0.9183], ["O", 0.0164, 0.0247, 0.5994], ["O", 0.8144, 0.1501, 0.9628], ["O", 0.5096, 0.977, 0.9642], ["Ca", 0.4769, 0.8616, 0.7748], ["Al", 0.6812, 0.4716, 0.9066], ["Al", 0.7653, 0.7297, 0.8782], ["Al", 0.6697, 0.6645, 0.6092], ["O", 0.2234, 0.6482, 0.78], ["O", 0.66, 0.409, 0.6579], ["O", 0.9023, 0.9003, 0.7425], ["Al", 0.2155, 0.5171, 0.8935], ["Ca", 0.5053, 0.3302, 0.6237], ["O", 0.7707, 0.6411, 0.6951], ["O", 0.0422, 0.7888, 0.7893], ["Ca", 0.0267, 0.4748, 0.8323], ["Ca", 0.8498, 0.5905, 0.7794], ["Al", 0.9612, 0.2348, 0.8679], ["O", 0.271, 0.984, 0.9189], ["O", 0.6914, 0.8041, 0.9005], ["O", 0.9768, 0.4851, 0.9636], ["O", 0.8499, 0.4914, 0.8193], ["O", 0.7766, 0.808, 0.8475], ["Ca", 0.8559, 0.4183, 0.6269], ["O", 0.464, 0.4565, 0.9632], ["Ca", 0.4768, 0.8048, 0.6211], ["O", 0.1837, 0.7108, 0.8327], ["O", 0.4913, 0.1545, 0.8734], ["O", 0.2681, 0.6962, 0.8904], ["Ca", 0.5312, 0.6351, 0.9325], ["Al", 0.644, 0.1559, 0.8606], ["O", 0.7122, 0.5923, 0.932], ["O", 0.0354, 0.0817, 0.7879], ["O", 0.6184, 0.1821, 0.8267], ["O", 0.9812, 0.1445, 0.8401], ["O", 0.4074, 0.2388, 0.7715], ["Ca", 0.5544, 0.6489, 0.6754], ["O", 0.9284, 0.6012, 0.7336], ["O", 0.5229, 0.51, 0.5979], ["Ca", 0.2328, 0.296, 0.9286], ["O", 0.6725, 0.3245, 0.5994], ["O", 0.6331, 0.3577, 0.725], ["Al", 0.1013, 0.2086, 0.8131], ["O", 0.5368, 0.8071, 0.8142], ["O", 0.4806, 0.0736, 0.75], ["O", 0.8021, 0.8034, 0.7883], ["O", 0.3658, 0.1492, 0.6574], ["Ca", 0.092, 0.5323, 0.7375], ["O", 0.3552, 0.1739, 0.9629], ["O", 0.2029, 0.1827, 0.7002], ["O", 0.2962, 0.6381, 0.9608], ["O", 0.1464, 0.3442, 0.9654], ["Ca", 0.1009, 0.747, 0.8747], ["O", 0.3857, 0.5535, 0.6442], ["Ca", 0.8704, 0.8233, 0.9363], ["O", 0.2715, 0.2365, 0.8209], ["Al", 0.9979, 0.9143, 0.7749], ["O", 0.4926, 0.9842, 0.5996], ["O", 0.8971, 0.6807, 0.967], ["O", 0.4427, 0.4721, 0.6994], ["O", 0.701, 0.341, 0.7778], ["O", 0.308, 0.1681, 0.5993], ["Al", 0.3264, 0.0454, 0.7659], ["O", 0.2778, 0.7816, 0.6387], ["Ca", 0.1318, 0.1757, 0.7419], ["O", 0.2941, 0.6353, 0.5969], ["Ca", 0.0008, 0.8376, 0.7104], ["Al", 0.6865, 0.3499, 0.8128], ["Al", 0.2502, 0.4908, 0.6205], ["O", 0.8209, 0.4495, 0.917], ["Al", 0.3239, 0.0808, 0.8893], ["O", 0.5574, 0.4034, 0.818], ["O", 0.1513, 0.8167, 0.5987], ["O", 0.9385, 0.6247, 0.6498], ["Al", 0.5094, 0.3336, 0.9513], ["Ca", 0.1347, 0.6536, 0.67], ["O", 0.1141, 0.371, 0.8057], ["Ca", 0.0392, 0.0087, 0.8697], ["Ca", 0.2304, 0.3968, 0.6797], ["O", 0.2028, 0.4109, 0.7518], ["O", 0.9069, 0.0997, 0.8922], ["O", 0.7149, 0.6852, 0.6436], ["Ca", 0.4478, 0.5362, 0.7409], ["O", 0.2432, 0.185, 0.8899], ["O", 0.2248, 0.9658, 0.8625], ["O", 0.8232, 0.6812, 0.5962], ["Al", 0.2377, 0.4894, 0.7835], ["Al", 0.1563, 0.6647, 0.6129], ["O", 0.206, 0.8572, 0.9649], ["O", 0.6616, 0.5443, 0.8769], ["Ca", 0.343, 0.8335, 0.9345], ["Al", 0.1596, 0.1785, 0.6117], ["Al", 0.6665, 0.9975, 0.9521], ["O", 0.1549, 0.2024, 0.6459], ["O", 0.8215, 0.2684, 0.8688], ["Al", 0.1822, 0.7679, 0.7999], ["O", 0.6502, 0.8051, 0.5982], ["Al", 0.7334, 0.7812, 0.7551], ["Al", 0.1325, 0.4853, 0.9532], ["O", 0.0833, 0.9219, 0.6687], ["O", 0.3245, 0.9428, 0.7941], ["Ca", 0.3744, 0.0961, 0.8302], ["O", 0.6728, 0.3692, 0.9652], ["Ca", 0.7656, 0.9639, 0.8229], ["O", 0.1132, 0.501, 0.6367], ["O", 0.5771, 0.7763, 0.7483], ["Al", 0.7532, 0.5403, 0.724], ["O", 0.1842, 0.3405, 0.5986], ["O", 0.1007, 0.4297, 0.9201], ["O", 0.6328, 0.9873, 0.8633], ["Al", 0.1952, 0.1036, 0.669], ["Al", 0.2174, 0.0054, 0.9509], ["Ca", 0.9772, 0.8278, 0.6268], ["O", 0.3603, 0.497, 0.9011], ["Al", 0.8288, 0.5212, 0.9498], ["Al", 0.5739, 0.2575, 0.7542], ["O", 0.9365, 0.7972, 0.8913], ["Al", 0.407, 0.3468, 0.7987], ["Ca", 0.4858, 0.2981, 0.69], ["O", 0.4029, 0.4995, 0.7901], ["Ca", 0.8557, 0.2696, 0.9226], ["Ca", 0.3297, 0.9929, 0.6241], ["Ca", 0.4252, 0.3797, 0.8732], ["O", 0.5101, 0.3363, 0.9163], ["Ca", 0.4117, 0.798, 0.8504], ["Al", 0.7763, 0.5856, 0.6621], ["O", 0.1118, 0.4031, 0.8674], ["O", 0.1828, 0.5469, 0.7004], ["O", 0.675, 0.8432, 0.9608], ["O", 0.6859, 0.6023, 0.7495], ["O", 0.0048, 0.5365, 0.5952], ["O", 0.0618, 0.0077, 0.96], ["Al", 0.7205, 0.9715, 0.8922], ["O", 0.1632, 0.9888, 0.7523], ["Ca", 0.6233, 0.6547, 0.8158]]}, "definitions": "The barrier for holes is the channel's valence edge less the insulator's, and that for electrons is the insulator's conduction edge less the channel's. By our own rule, the glass's valence edge passes over one filled level for every 20 anions, which in oxides usually puts it 0.2 to 0.7 eV under the highest, and with nitrogen can put it further. Its conduction edge passes over up to as many empty levels that are spread over fewer than ten atoms.", "run_times": ["r²SCAN and HSE06 on the channel's crystal (4 atoms): 11 s on 16 vCPUs (Intel Xeon).", "melt, quench and vibrations of the glass with PET-MAD, 6 runs (117 atoms): 2,950 to 3,845 s each on 4 vCPUs (AMD EPYC).", "r²SCAN relaxation of the glass in the DFT code, 6 runs (117 atoms): 93 to 807 s each on 16 vCPUs (AMD EPYC, Intel Xeon).", "levels of the glass in the DFT code, once with HSE06 and twice with dielectric-dependent PBE0, 6 runs (117 atoms): 237 to 385 s each on 16 vCPUs (AMD EPYC, Intel Xeon).", "melt and quench of the insulator on the channel with PET-MAD, 10 runs (303 atoms): 1,383 to 2,163 s each on 16 vCPUs (AMD EPYC, Intel Xeon).", "r²SCAN relaxation of the stack in the DFT code, 10 runs (393 atoms): 383 to 1,047 s each on 16 vCPUs (AMD EPYC, Intel Xeon)."]}